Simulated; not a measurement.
{"material": "amorphous Si₅₅La₃₀Ti₁₀B₅ oxide", "nominal_atomic_percent": {"B": 1.77, "La": 10.62, "O": 64.6, "Si": 19.47, "Ti": 3.54}, "how_its_cells_were_made": "The learned potential PET-MAD-S 1.6 cooled 6 melts of about 99 atoms (starting temperature 4000 to 4400 K) at 110 to 120 K/ps, with its pressure corrected to DFT's, to 45% of their starting temperature, and then to 300 K in a few ps. VASP, in r²SCAN+rVV10 without spin, then relaxed each glass's atoms and volume at 0 K. Springs kept the hot anions from pairing. So fast a quench leaves more disorder than a real glass has, and the composition may really crystallise or unmix.", "cell": "Number 1 of 6. One cell's values scatter about the glass's.", "atoms_in_the_cell": {"B": 2, "La": 10, "O": 64, "Si": 19, "Ti": 4}, "structure": {"method": "A learned potential's quench, last relaxed in r²SCAN+rVV10 by our DFT code.", "cubic_cell_side_angstrom": 11.06, "positions_angstrom": {"B": [[1.65, 1.61, 8.21], [6.27, 6.92, 5.14]], "La": [[5.45, 3.92, 4.19], [8.22, 3.57, 1.12], [10.03, 0.74, 7.95], [6.96, 6.47, 8.68], [4.47, 8.85, 7.3], [3.39, 3.44, 0.12], [2.11, 0.32, 5.65], [0.01, 4.37, 8.76], [4.89, 2.24, 7.59], [10.02, 1.54, 3.87]], "O": [[6.25, 0.53, 0.84], [4.07, 4.37, 2.26], [9.8, 5.62, 3.87], [7.41, 4.92, 2.89], [9.89, 2.89, 10.48], [1.94, 4.62, 6.71], [3.49, 6.92, 2.37], [0.98, 1.71, 9.44], [0.48, 7.54, 7.53], [9.01, 6.85, 7.9], [8.33, 10.38, 4.78], [10.46, 5.54, 6.32], [9.27, 3.32, 5.09], [5.97, 2.61, 2.32], [4.86, 9.14, 2.46], [2.23, 8.47, 9.35], [0.42, 7.46, 1.8], [10.68, 10.81, 5.62], [4.87, 2.03, 10.11], [6.91, 8.83, 8.06], [5.51, 6.96, 3.96], [0.06, 6.37, 10.05], [2.9, 5.2, 4.36], [3.3, 5.72, 10.88], [2.22, 9.38, 6.92], [10.28, 9.07, 0.56], [3.26, 3.82, 8.74], [5.93, 0.16, 3.53], [8.38, 7.2, 11.05], [6.09, 7.3, 1.35], [10.4, 9.5, 3.33], [1.01, 3.83, 11.04], [6.06, 10.95, 9.35], [9.92, 0.46, 0.49], [6.52, 2.04, 5.47], [7.85, 9.51, 1.05], [9.82, 8.2, 5.63], [5.36, 10.96, 6.53], [9.16, 3.11, 8.13], [7.8, 0.18, 7.39], [3.05, 2.64, 5.13], [0.63, 3.84, 4.64], [1.82, 1.49, 0.97], [1.5, 4.99, 2.21], [3.38, 6.41, 7.99], [1.43, 9.99, 1.77], [8.59, 10.26, 9.68], [8.36, 7.43, 2.62], [7.55, 6.43, 5.0], [1.18, 0.87, 3.49], [5.75, 7.17, 6.33], [0.83, 1.98, 7.15], [3.8, 9.98, 4.72], [10.07, 5.25, 1.17], [4.56, 4.42, 6.52], [7.95, 4.62, 10.08], [6.57, 3.77, 8.14], [7.46, 2.03, 10.03], [3.57, 0.36, 2.49], [2.84, 1.04, 7.96], [0.17, 10.02, 8.51], [5.04, 7.69, 9.54], [8.17, 1.35, 2.49], [10.68, 2.92, 1.92]], "Si": [[8.28, 6.09, 3.56], [4.97, 7.55, 2.53], [10.15, 7.11, 6.83], [2.96, 5.43, 2.73], [6.13, 1.12, 10.42], [1.98, 0.43, 2.17], [9.1, 10.16, 0.18], [4.48, 10.4, 3.36], [1.23, 8.88, 8.12], [7.6, 7.89, 1.24], [2.16, 3.98, 5.21], [9.78, 9.64, 4.88], [10.26, 4.57, 5.03], [6.59, 1.13, 2.33], [0.32, 4.31, 1.38], [3.37, 4.87, 7.51], [7.83, 3.37, 9.04], [0.16, 9.02, 1.99], [7.32, 10.23, 8.6]], "Ti": [[10.29, 6.95, 0.35], [6.82, 0.32, 5.62], [3.39, 7.06, 9.77], [0.09, 1.87, 0.06]]}}, "density": {"method": "The volume that VASP's r²SCAN+rVV10 gave after the learned potential's quench.", "known_error": "It was 4% from the measured density (root mean square) in 45 oxide glasses and dense films.", "g_per_cm3": 3.88}, "thermal_conductivity": {"method": "Calculated by the harmonic theory of Allen and Feldman, in r²SCAN+rVV10 without spin, by our plane-wave PAW DFT code. That relaxed the cell's atoms again at its volume, to 0.003 eV/Å, and found its force constants by perturbation theory, at 500 eV and Γ. They were interpolated to 4×4×4 wavevectors, with the long-ranged forces of the Born charges. A mode's diffusivity sums its couplings to the others by the heat flux, and we gave that sum's delta function a Gaussian's standard deviation of 1.3 meV, which is four spacings of the lower half of the modes. The modes have Bose–Einstein statistics, and the structure is frozen at every temperature. Anharmonicity, the long free paths of sound waves, any electrons' heat and a film's interfaces are left out.", "known_error": "It usually reads low, and it failed its check on films. For about 55 bulk oxide glasses at room temperature, it gave a median 0.8 of the measured value, and 0.65 to 1.1 for eight in ten. About a quarter of those were measured as diffusivities, which we multiplied by our own heat capacities. For 19 oxide and nitride films the median was 0.8 too, but that range was 0.5 to 1.6, and it predicted the changes between one laboratory's films no better than assuming none. In–Zn and In–Ga–Zn oxides read 0.45 to 0.75, and no oxide of Hf or Zr could be checked. Other temperatures are nearly unchecked, and the cold values can be much lower still, as Si₃N₄'s was at 100 K.", "at_300_k_w_per_m_k": 0.669, "along_x_y_and_z_at_300_k_w_per_m_k": [0.694, 0.651, 0.66], "by_temperature_w_per_m_k": {"100 K": 0.371, "150 K": 0.49, "200 K": 0.57, "250 K": 0.627, "300 K": 0.669, "400 K": 0.725, "500 K": 0.761, "600 K": 0.783}}, "dielectric_response": {"method": "Perturbation theory in r²SCAN+rVV10 by our DFT code, on a shifted 2×2×2 mesh, with the ions' part from the harmonic modes at Γ. One soft mode can dominate that part in a cell.", "known_error": "These weren't themselves checked against measurements. In 356 oxide cells both constants were a median 2% above those of a method in VASP, whose static constant erred by about 25% against measured oxides. That one was 1.6 to 1.8 times too high for five of nine films with much La or Zr, and only 0.4 to 0.6 of the four highest measured constants, those of Nb₂O₅, SrTa₂O₆, LaLuO₃ and a bismuth borate.", "electronic_dielectric_constant": 3.1, "static_dielectric_constant": 13.0, "mean_born_charges_e": {"B": 2.28, "La": 4.02, "O": -1.95, "Si": 3.38, "Ti": 3.89}}, "run_times": ["r²SCAN+rVV10 relaxation, perturbation theory with a field and Allen–Feldman sums in our DFT code (99 atoms): 478 s on 16 vCPUs (AMD EPYC)."]}